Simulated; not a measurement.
{"formula": "Sc2Fe3Ir", "space_group": "P6_3/mmc", "property": "magnetic ground state among collinear orders", "method": {"name": "r²SCAN", "program": "dft", "known_error": "On metals of V to Ni other than oxides and halides in our tests, it told rightly whether a magnet has a net moment or is an antiferromagnet in 82 of 96, made strong magnets' net moments 14% too large on average, and gave moments to 13 of 22 that have no magnetic order. Its competing phases and elements may have used any of our builds. Put on one zero, their energies agreed within 0.13 meV per atom in nine of ten, but about one magnetic run in fifty ended in another state."}, "notes": ["The moments are spins alone, and a site's is that within a sphere whose radius is about 0.4 of its atom's shortest bond.", "The values with spin–orbit coupling rest on a further run, with no atom moved and the spins started along c. All the others leave it out.", "Moments that are too large can reverse the polarisation's sign, as they do in iron.", "r²SCAN puts the magnetic metals Cr, Fe and Co too low in energy beside many of their compounds, so one that has been made can seem unstable, most of all where that element is among its competing phases.", "In our tests r²SCAN made most magnetic metals' net moments too large, a few by over half. A weak moment can be several times too large, and even a large one may not be real."], "caution": "Some of these results are doubtful; see the notes after them.", "values": {"magnetic_order": "ferrimagnetic", "kind_of_order_is_decided_in_this_method": true, "net_moment_μB_per_formula_unit": 6.39, "magnetisation_T": 0.82, "site_moments_μB": {"Sc": -0.53, "Fe": 2.7, "Ir": 0.47}, "spin_polarisation_at_fermi_level_percent": -10, "with_spin_orbit": {"sizes_of_spin_moments_μB": {"Sc": 0.52, "Fe": 2.69, "Ir": 0.45}, "net_spin_moment_μB_per_formula_unit": 6.4}, "without_it_on_the_same_k_points": {"sizes_of_spin_moments_μB": {"Sc": 0.53, "Fe": 2.7, "Ir": 0.46}, "net_spin_moment_μB_per_formula_unit": 6.38}, "list_of_orders": [{"order": "parallel spins on Fe with Sc opposed", "energy_meV_per_magnetic_atom": 0}, {"order": "spins opposed in none of the Fe–Fe pairs at 2.44 Å, none at 2.56 Å and half at 4.47 Å", "energy_meV_per_magnetic_atom": 56}, {"order": "spins opposed in none of the Fe–Fe pairs at 2.44 Å, none at 2.56 Å and all at 4.47 Å", "energy_meV_per_magnetic_atom": 98}, {"order": "spins opposed in none of the Fe–Fe pairs at 2.44 Å, 2/3 at 2.56 Å and 1/3 at 4.47 Å", "energy_meV_per_magnetic_atom": 118}]}, "structure": {"cell": {"a": 4.995, "c": 8.436}, "sites": [["Sc", "4f", "1/3", "2/3", 0.062], ["Fe", "6h", 0.8294, 0.6588, 0.25], ["Ir", "2a", 0, 0, 0]], "relaxed_in": "r²SCAN", "starting_structure": "a calculated one from the Alexandria database"}, "ground_state": {"method": "r²SCAN", "program": "dft", "energy_above_hull_meV_per_atom": 40}, "notes_on_the_results": {"notes": ["By their coarse meshes of k-points, the list's energies can be several meV off.", "The polarisation is averaged over about 0.1 eV, and is negative since it favours the minority spin.", "The crystal lies 40 meV per atom above another structure of this formula, one from Alexandria in space group R-3m.", "This is the lowest state found from 11 collinear starts. The list's distances and energies, per Fe, are from rougher runs with fewer k-points, on the structure relaxed from parallel spins. With the two compared states relaxed and with the full k-points, the best other state whose large spins aren't parallel lies 52 meV per Fe higher. The list leaves out further states, from +122 up."]}}